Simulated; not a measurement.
{"step": "SiH4* → SiH3* + H*", "covered_by": "hfac*, 2 in the cell, or 1.3 a nm²", "abbreviations": {"hfac": "hexafluoroacetylacetonate, C5HO2F6"}, "face": "Ru(0001)", "about": "Part of a network of reactions for the thermal atomic layer deposition of Ru on itself. The slab was cut from the crystal at rev-vdW-DF2's lattice (a = 2.711, c = 4.276 Å), and is 6.4 Å thick, with its lowest 50% of atoms held. In rev-vdW-DF2's tests of this slab with Cl, CO and an adatom, a finer k-mesh than the energies' moved an energy of adsorption by up to 0.01 eV (0.5%), a wider cell (where the site was the same) by 0.01 eV (0.6%), and more held layers by 0.07 eV (3.3%), where the percentages are of those energies' mean size.", "method": "Plane-wave PAW DFT in our DFT code. rev-vdW-DF2 made the structures and vibrations, from starts that learned potentials proposed, and r²SCAN+rVV10, optB88-vdW and RPBE are single points on those structures. optB88-vdW is close kin to rev-vdW-DF2, so their agreement shows little. RPBE has no dispersion, so it binds large fragments too weakly, to the slab and to each other. A star marks what is adsorbed. Energies are electronic, with no zero-point energy unless they say so. PET-MAD ran with D3 dispersion. The slab is Ru100, with its lowest 50 atoms held, in a cell of 1.59 nm² by 25 Å, with a dipole correction. Its k-mesh is 2×2 shifted for structures and 3×3 shifted for energies, which are extrapolated from a Gaussian smearing of 0.2 eV. Each energy had a search for lower electronic states. rev-vdW-DF2's also tested for a magnet, and the other methods have spin only where it found one. In a bond or a structure the slab's atoms are marked (s) and the layer's (l), and z is from the slab's highest atom under the layer alone. Atoms count as bonded within 1.22 times the sum of their covalent radii plus 0.1 Å, and hollows of different stacking aren't told apart. Wavenumbers are with the slab held still, so by the reduced mass the stretch of a bond to one of its atoms is too low, by up to about half where that atom is much the lighter. The layer is held still too, so the stretch of a heavy atom's bond to one of its light atoms can be several times too low. The layer's copies are spectators, and whatever the equation names is added to them. Every structure has that same count, which stay whole on the slab but are arranged anew, and its energy is taken against the layer alone, as its own search arranged it, which needn't be the lowest way. What is added can squeeze the spectators into the rest of a small cell, which can cost more than on a wide face at this coverage. Only a metal atom that is added, bare or in a complex, may bond to spectators, and not if one of its ligands is their like. Any other bond to one counts as another species, and so as another step. Whether such a layer would form, or last at a process's temperature, isn't tested here. Each reactant and product is at its lowest found, in a cell of its own with the whole layer. But SiH4* was sought by landing the free molecule, so a lower form may lie behind a barrier. A path may pass through such a form, and the values still count from the given one.", "the_layer_alone_in_rev-vdW-DF2": {"copies_by_their_bonds": {"C to 1 Ru (×2); C to 2 Ru; O to 2 Ru (×2)": 2}}, "search": "The learned potential PET-MAD began 18 scans and 40 guesses with the bonds half made, tried tops in 32 further arrangements of the spectators, and refined the lowest. DFT tried 3 of its lowest paths, and a lower one may exist. Moves between sites, of the spectators too, are taken to be faster than the step.", "known_errors": ["Against 15 barriers of small molecules on Ru, Rh, Ir and NiAl, derived from measurements (three are those of functionals that match molecular beams, one of them RPBE), the mean absolute error was 0.41 eV (46% of the mean size) in rev-vdW-DF2, 0.50 (55%) in r²SCAN+rVV10, 0.35 (39%) in optB88-vdW and 0.16 (18%) in RPBE. On average rev-vdW-DF2 put the 7 from the gas 0.56 eV (77%) too low, the 5 splittings on the surface 0.29 eV (31%) too low and the 3 recombinations 0.28 eV (22%) too high. In rev-vdW-DF2, 29 differences between them of over 0.2 eV (0.87 on average) were 58% off, and 86% had the right sign. So rev-vdW-DF2 missed our pass mark (0.2 eV and 25%, with differences under 50% off and 85% right in sign). RPBE met it. Trends between faces are barely tested. No measured case had a halogen, a precursor or a large ligand, or was on Mo or a silicide.", "That check is of clean faces. Among spectators only two values were checked, water's binding among O on Ru and CO's barrier to burning among O on Rh (with 0.44 of a layer, against the measured 0.5), and the mean absolute error was 0.18 eV (20% of the mean size) in rev-vdW-DF2, 0.33 (37%) in r²SCAN+rVV10, 0.18 (21%) in optB88-vdW and 0.27 (30%) in RPBE. These are too few for a pass.", "A lower arrangement may exist. A fragment that is no step's reactant has seldom had such a start.", "Of 161 random states and tops on covered faces, a search twice as long from another seed found one lower by over 0.1 eV for 29 (18%), by 1.12 eV at most, and only a higher one for 25. It found one for 1 of the 2 that had none.", "In 14 random cases with no spin in the narrower cells, VASP's r²SCAN+rVV10 gave the saddles' heights over their two ends within 0.008 eV of this program's on average (1.0% of their mean size), and 0.04 eV at worst."], "outcome": "On the lowest proposed path DFT found no saddle, and its start relaxed straight to the products. The top is no stationary point: DFT relaxed it with its reacting coordinates held where PET-MAD's path was highest, and with springs on any other bond within the adsorbate that was about to part.", "top_above_the_free_molecule_eV": {"covered": {"r²SCAN+rVV10": -3.41, "optB88-vdW": -2.72, "RPBE": -2.2, "signs": "agree"}}, "top_above_the_products_eV": {"covered": {"r²SCAN+rVV10": 0.31, "optB88-vdW": 0.24, "RPBE": 0.19}}, "entrance": "PET-MAD pressed the molecule through the layer onto the slab and lifted it off in several ways, and DFT relaxed only the highest point of the lowest one or two, with the height of its centre held and springs that keep its bonds from stretching far, which can raise it. A point whose layer then moved by over 0.8 Å is passed over, so the easiest way in may be lower. It lay 5.7 Å from the slab, and at -0.10 eV against the free molecule in rev-vdW-DF2. So no clear barrier over the gas was seen, but the potential may hide one further in.", "rates": {"about": "By transition-state theory, at kT/h over the highest in free energy of the top and the two sides, with no tunnelling, diffusion or count of equivalent paths. Where two fragments meet, a constant is per site, and is to be multiplied by both coverages. The adsorbate's atoms vibrate harmonically on a rigid slab, with imaginary modes and those under 50 cm⁻¹ raised to that, which understates the entropy of what is loosely bound. They leave out the layer's own vibrations and the entropy of its arrangements. The reactants apart have no energy here, so no rise to them is counted.", "°C": [200, 300, 400], "backward": {"rev-vdW-DF2_zero_point_change_to_the_top_eV": -0.01, "rev-vdW-DF2_prefactor_over_the_top_at_300_°C_per_s": "1.5e+13", "log10_rate_constant_per_s": {"rev-vdW-DF2": [10.2, 10.8, 11.2], "r²SCAN+rVV10": [9.9, 10.5, 11.0], "optB88-vdW": [10.6, 11.1, 11.5], "RPBE": [11.2, 11.6, 11.9], "range": [1.3, 1.1, 0.9], "range_without_RPBE": [0.7, 0.6, 0.5]}}}, "in_rev-vdW-DF2": {"apart": {"H*": "H to 3 Ru", "SiH3*": "Si to 3 Ru; H to 1 Ru (×2)"}, "along_the_path": {"top": {"eV_against_the_top_on_the_structures_mesh": 0.0, "parting_Si1–H2_Å": 2.29, "bonded": "Si to 3 Ru; H to 1 Ru (×3)"}, "after": {"eV_against_the_top_on_the_structures_mesh": -0.16, "parting_Si1–H2_Å": 3.12, "bonded": "Si to 3 Ru; H to 3 Ru; H to 1 Ru (×2)"}}, "at_the_top": {"bonds_to_the_slab_Å": {"Si1–Ru(s)": [2.33, 2.39, 2.4], "H2–Ru(s)": [1.65], "H3–Ru(s)": [1.7], "H4–Ru(s)": [1.7]}, "own_bonds_Å": {"Si1–H3": 1.77, "Si1–H4": 1.77, "Si1–H5": 1.49}, "bader_charge_e": 0.2, "bader_charges_e": {"Si1": 1.68, "H2": -0.15, "H3": -0.36, "H4": -0.36, "H5": -0.61}, "work_function_eV": {"the_layer_alone": 5.59, "with_it": 5.53}, "wavenumbers_cm-1": "230i 168 221 233 338 368 388 595 601 891 912 1688 1694 1841 2168", "to_the_nearest_spectators_Å": ["H4–F(l) 2.68", "H3–F(l) 2.86"], "structure_Å": "Si1 0.00 0.00 1.67; H2 1.90 -1.27 1.48; H3 -0.20 1.76 1.65; H4 -1.60 -0.75 1.64; H5 0.09 -0.06 3.16; Ru(s) -1.47 -0.78 -0.06; Ru(s) -0.06 1.66 -0.04; Ru(s) 1.40 -0.80 -0.01; F(l) -2.07 -3.22 2.56; F(l) 0.47 4.33 2.70"}}, "notes": ["SiH4* has no energy on this layer, as no state was found in which both stay whole, with no bond between them that would count as another species.", "Some of the clean face's values are from a cell of another width."], "run_times": ["a search for a fragment's layers with the learned potential PET-MAD (212 atoms): 6,185 s on 16 vCPUs (AMD EPYC).", "anneals by molecular dynamics, and relaxations with a learned potential, and not DFT (128 atoms): 89 s on one shared H100.", "relaxations with a learned potential, and not DFT (128 atoms): 2 s on one shared H100.", "rev-vdW-DF2 relaxation of a slab in our DFT code, 4 runs (128 atoms): 179 to 399 s each on 16 vCPUs (AMD EPYC, Intel Xeon).", "a run of our DFT code that needed more memory (128 atoms): 363 s on 16 vCPUs (AMD EPYC).", "rev-vdW-DF2 single point on a slab in our DFT code, with a search for lower electronic states (128 atoms): 447 s on 32 vCPUs (AMD EPYC).", "a search for a fragment's poses with the learned potential PET-MAD (105 atoms): 197 s on 16 vCPUs (AMD EPYC).", "a search for a fragment's poses among spectators with the learned potential PET-MAD (133 atoms): 1,264 s on 16 vCPUs (Intel Xeon).", "a search for a step's saddles with the learned potential PET-MAD (133 atoms): 787 s on 16 vCPUs (Intel Xeon).", "rev-vdW-DF2 search for a saddle and its ends in our DFT code, with the learned potential PET-MAD choosing the steps (133 atoms): 4,297 s on 16 vCPUs (Intel Xeon).", "rev-vdW-DF2 single point on a slab in our DFT code, with a search for lower electronic states, 3 runs (128 to 133 atoms): 69 to 1,329 s each on 16 vCPUs (AMD EPYC, Intel Xeon).", "r²SCAN+rVV10 single point on a slab in our DFT code, with a search for lower electronic states, 2 runs (128 to 133 atoms): 414 to 574 s each on 16 vCPUs (AMD EPYC, Intel Xeon).", "optB88-vdW single point on a slab in our DFT code, with a search for lower electronic states, 2 runs (128 to 133 atoms): 141 to 552 s each on 16 vCPUs (AMD EPYC, Intel Xeon).", "RPBE single point on a slab in our DFT code, with a search for lower electronic states, 2 runs (128 to 133 atoms): 96 to 119 s each on 16 vCPUs (AMD EPYC).", "rev-vdW-DF2 force constants of an adsorbate by finite differences in our DFT code (133 atoms): 3,133 s on 16 vCPUs (Intel Xeon)."]}